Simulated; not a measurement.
{"formula": "Rb3Ag2NiF9", "space_group": "P-3m1", "property": "magnetic ordering temperature, exchange couplings and magnons", "method": {"name": "r²SCAN linear response, with a classical Monte Carlo", "program": "The DFT code and UppASD 6.0.2"}, "notes": ["The spins are turned slightly, with all the electrons free to relax, and the energy is mapped on E = −Σ J e·e over pairs of unit vectors, so a positive J favours parallel spins.", "The response leaves out the U with which the crystal was relaxed.", "The Curie–Weiss temperature is much rougher than an ordering temperature, and can have the wrong sign where couplings compete.", "A coupling's neighbours are the number of such pairs that an atom of its first site has, on average.", "An element's sites are numbered as they come in the structure.", "The remaining notes are on the crystal's structure and ground state.", "r²SCAN+U can choose the wrong magnetic order, or give one to a crystal that really has none."], "caution": "Some of these results are doubtful; see the notes after them.", "values": {"curie_temperature_K": 367, "mean_field_temperature_K": 597, "curie_weiss_temperature_K": -339, "model_keeps_the_order": true, "magnon_bandwidth_meV": 781, "mean_spins_with_what_they_induce_μB": {"Ag": 0.8, "Ni": 1.59}, "chief_couplings": [{"pair": "Ag–Ni", "distance_Å": 4.21, "neighbours": 3, "spins": "opposed", "J_meV": -28.6}, {"pair": "Ag–Ni", "distance_Å": 6.09, "neighbours": 3, "spins": "opposed", "J_meV": 1.4}, {"pair": "Ag–Ag", "distance_Å": 4.36, "neighbours": 3, "spins": "parallel", "J_meV": 40.2}, {"pair": "Ag–Ag", "distance_Å": 6.02, "neighbours": 6, "spins": "parallel", "J_meV": -7.0}, {"pair": "Ni–Ni", "distance_Å": 6.02, "neighbours": 6, "spins": "parallel", "J_meV": -1.2}]}, "structure": {"cell": {"a": 6.02, "c": 7.382}, "sites": [["Rb", "1a", 0, 0, 0], ["Rb", "2d", "1/3", "2/3", 0.3336], ["Ag", "2d", "1/3", "2/3", 0.8222], ["Ni", "1b", 0, 0, 0.5], ["F", "3e", 0.5, 0, 0], ["F", "6i", 0.1559, 0.8441, 0.6543]], "relaxed_in": "r²SCAN+U (U = 2.4 eV on Ni)", "starting_structure": "a calculated one from the Alexandria database"}, "ground_state": {"method": "r²SCAN+U", "program": "dft", "energy_above_hull_meV_per_atom": 6, "magnetic_order": "ferrimagnetic"}, "notes_on_the_results": {"notes": ["An oxide or a halide without a gap is often a false metal, whose couplings can be far from the real crystal's.", "In this calculation it is a metal. The moment on F1 (0.13 μB) counts as induced, and not as a spin. Induced moments are by Hirshfeld's partitioning. Divalent silver is like divalent copper, for which KCuF₃ came out over four times too warm, and it has hardly been tested here.", "All of one atom's couplings add up to: Ag +160, Ni +141 meV. In such a sum each counts as positive where it favours this order. The model fades them out between 12 and 24 Å, and each sum is of the faded ones, though the chief couplings are given whole. In the model, parallel spins lie 105 meV per spin above this order, with the structure held.", "In the model this order is stable against every small turn, so no spiral, canting or other order lies lower.", "Pairs with the small moments of Ag carry 98% of the couplings. Such moments change their size as they turn, which the model leaves out, so the temperatures are rough.", "The magnons are from linear spin-wave theory without anisotropy, and long waves travel at 89 km/s in the fastest direction and 58 in the slowest. The higher magnons would be broadened by the electrons' spin flips.", "The response is on a k-mesh of 448 points, with a smearing of 0.1 eV.", "A metal's distant couplings converge slowly. In our test on 142 metals of up to 16 atoms, by the force theorem, a k-mesh 1.5 times as fine, with the couplings faded out by 36 Å, changed the mean-field temperature by a median 1%. It changed those stiffnesses and magnon speeds that we would give as values by a median 3%, and one in ten by over 14%, and it reversed the order's stability against small turns in 9 of the metals.", "The remaining notes are on the crystal's structure and ground state.", "The ground state's Fermi level lies about 1.0 eV below a gap of about 3.0 eV, with 2 holes between them for every 15 atoms.", "The crystal comes out as a metal with its U, which suits insulators: a U favours moments, and an order of charges or orbitals that would open a gap can be missed."]}, "run_times": {"this_property": ["r²SCAN single point (15 atoms, 100 k-points, spin-polarised, light settings): 32 s on 4 vCPUs (Intel Xeon).", "r²SCAN single point with exchange couplings (15 atoms, 448 k-points, spin-polarised): 11 min on 8 vCPUs (Intel Xeon).", "UppASD, classical Heisenberg Monte Carlo temperature scan with the model's ground state and spin waves (3 spins and 1,110 couplings per cell, supercells of some thousands of spins): 8.0 min on 2 vCPUs (AMD EPYC).", "Together these used 1.8 vCPU-hours."]}}